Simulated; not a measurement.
{"formula": "Cs2SO4", "space_group": "Pnma", "property": "the electronic and static permittivities, Born charges and optical vibrations at Γ", "method": {"name": "the dielectric response, starting from the crystal as relaxed in r²SCAN+D3", "program": "our DFT code", "run_in": "r²SCAN+D3", "as_run": ["Our DFT code calculated the response to a field and the vibrations at Γ by perturbation theory in r²SCAN+D3, for the relaxed crystal."], "by_quantity": ["birefringence: r²SCAN+D3, of the electrons alone, at long wavelengths; in size", "refractive index: r²SCAN+D3, of the electrons alone, at long wavelengths"], "in_general": "Perturbation theory gives the electronic permittivity and, except in most magnets, the Born charges. Where it can't take the ground state's functional, another stands in. Harmonic vibrations give the ions' part. Against measurements, r²SCAN's electronic permittivity was typically 5% off (HSE06's 2%), at worst 31% high or 66% low, and the top frequency 3%. Across 120 crystals, r²SCAN's static permittivity was typically 4% off below 20, and 21% above. Our DFT code gives the electrons' response and force constants. A repeat uses VASP. Our own scripts take slopes where runs give only forces or Berry phases, impose symmetry and sum rules, find the modes, and apply Gonze and Lee's formulas."}, "notes": ["Our DFT code calculated the response to a field and the vibrations at Γ by perturbation theory in r²SCAN+D3, for the relaxed crystal."], "structure": {"cell": {"a": 8.206, "b": 6.225, "c": 10.89}, "sites": [["Cs", "4c", 0.0131, 0.25, 0.1987], ["Cs", "4c", 0.3255, 0.25, 0.9083], ["S", "4c", 0.2583, 0.25, 0.5827], ["O", "4c", 0.2021, 0.25, 0.4527], ["O", "4c", 0.4387, 0.25, 0.5885], ["O", "8d", 0.1937, 0.0551, 0.645]], "relaxed_in": "r²SCAN+D3", "starting_structure": "a measured one from the Crystallography Open Database"}, "values": {"electronic_permittivity": 2.5, "static_permittivity": 6.4, "refractive_index": 1.581, "birefringence": 0.006, "lowest_optical_vibration_at_Γ_in_cm⁻¹": 41, "highest_vibration_at_Γ_without_the_longitudinal_shift_in_cm⁻¹": 1136, "highest_vibration_at_Γ_with_the_longitudinal_shift_in_cm⁻¹": 1155}, "notes_on_the_results": {"notes": ["Electronic permittivity ε∞, with the ions held: 2.49 along a, 2.51 along b and 2.50 along c, with a mean of 2.50. Well below the gap and above the vibrations, the mean gives a refractive index of 1.581, and the birefringence is 0.006.", "Born charges in e, as means over directions: Cs1 +1.41, Cs2 +1.36, S +3.31, O1 −1.54 (principal values −2.30, −1.18 and −1.13), O2 −1.47 (principal values −2.25, −1.11 and −1.06), O3 −1.54 (principal values −2.34, −1.16 and −1.11).", "Static permittivity, with the ions free and the cell held: 6.10 along a, 6.67 along b and 6.31 along c, with a mean of 6.36. Of the 3.86 that the ions add to the mean, 0.76 comes from the vibration at 103 cm⁻¹ (kinetic energy 63% O, 22% Cs and 15% S), 0.69 from that at 91 cm⁻¹ (75% O, 14% Cs and 11% S) and 0.50 from that at 113 cm⁻¹ (66% O, 18% S and 16% Cs). The polar vibrations' mean frequency, weighted by what each adds and taken over inverse squares, is 111 cm⁻¹.", "Optical vibrations at Γ, without the longitudinal shift, run from 41 to 1136 cm⁻¹, and number 81. The lowest one's kinetic energy is 79% Cs and 16% O, and the highest one's 54% O and 46% S. With the field that a long polar wave brings, the highest frequency in any direction is 1155 cm⁻¹."]}, "run_times": {"this_calculation": ["Our DFT code, r²SCAN+D3 DFPT Γ-point phonons, permittivity and Born charges with their ground state (28 atoms, 24 k-points, 24-point k-mesh for the density and further k-points of its own for the field's response): 51 s on 16 vCPUs (AMD EPYC)."]}}